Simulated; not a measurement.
{"formula": "K2Ru(NO)(NO2)2Cl3", "space_group": "P2_1/m", "property": "Mössbauer parameters", "of": {"nucleus": "99Ru"}, "method": {"name": "r²SCAN", "program": "dft", "known_error": "In our tests its isomer shifts missed 11 measured ones by 0.06 mm/s on average, of a range of 1.9."}, "notes": ["The parameters are for atoms at rest. Velocities are for the γ ray of 89.4 keV. The coupling is eQVzz, for the excited level's tabulated quadrupole moment Q of +231 mb (Stone, IAEA, INDC(NDS)-0833, 2021).", "The isomer shift is against Ru metal, from the density at the nucleus by a straight line that is fitted to the measured shifts of 11 sites. Four of those are complex ions, which we calculated in salts of our own choice. We haven't compared this nucleus's calculated couplings with measured ones.", "The remaining notes are on the crystal's structure and ground state.", "The gap in r²SCAN is typically 20 to 30% too narrow, by our tests."], "values": {"sites": {"Ru": {"isomer_shift_mm_per_s": -0.24, "quadrupole_coupling_mm_per_s": 0.24, "Vzz_1e21_V_per_m2": 3.06, "asymmetry": 0.17, "Vzz_axis": "towards a neighbouring N"}}}, "structure": {"cell": {"a": 6.897, "b": 7.653, "c": 10.322, "beta": 102.59}, "sites": [["K", "2e", 0.1047, 0.25, 0.1308], ["K", "2e", 0.7152, 0.25, 0.469], ["Ru", "2e", 0.385, 0.25, 0.7642], ["N", "2e", 0.5014, 0.25, 0.9311], ["N", "4f", 0.1953, 0.0565, 0.803], ["Cl", "2e", 0.208, 0.25, 0.5441], ["Cl", "4f", 0.4, 0.5258, 0.294], ["O", "2e", 0.5629, 0.25, 0.0434], ["O", "4f", 0.1304, 0.5561, 0.7206], ["O", "4f", 0.1542, 0.0526, 0.9141]], "relaxed_in": "r²SCAN", "starting_structure": "a measured one from the Crystallography Open Database"}, "ground_state": {"method": "r²SCAN", "program": "dft", "energy_above_hull_meV_per_atom": 37, "magnetic_order": "none"}, "notes_on_the_results": {"notes": ["By Löwdin's projections, Ru's d orbitals hold 6.68 electrons, and dxy + dx²−y² − (dxz + dyz)/2 − dz² is +0.47, with z along the axis of Vzz. These counts move charge from anions to cations, so they compare only between sites with like neighbours, and to about 0.03 electron. A positive imbalance makes Vzz more positive, but uneven p orbitals, which aren't counted, often outweigh it.", "The remaining notes are on the crystal's structure and ground state.", "The crystal's relaxation began in space group P-1 with 28 atoms in the primitive cell, and ended within 0.03 Å of the higher symmetry of space group P2_1/m."]}, "run_times": {"this_property": ["r²SCAN single point with electric field gradients (28 atoms, 80 k-points): 18 s on 16 vCPUs (AMD EPYC).", "r²SCAN single point (28 atoms, 80 k-points): 25 s on 16 vCPUs (AMD EPYC).", "Together these used 11 vCPU-minutes."]}}